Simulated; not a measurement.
{"material": "amorphous Sc₀.₆Si₀.₄O₁.₀₃N₀.₄₄ on Si", "family": "amorphous insulators on silicon, germanium and other cubic channels", "design": {"channel": "Si", "host": "Sc", "guest": "Si", "share": 0.4, "nitrogen": 0.3}, "what": "one periodic stack of amorphous Sc₀.₆Si₀.₄O₁.₀₃N₀.₄₄ and Si(001), with two interfaces", "formula": "Sc31N27O64Si109", "method": "A stack is periodic, with two abrupt interfaces on Si(001), and has no native oxide, interlayer, hydrogen or fixed charge. The insulator has just enough extra anions to take the electrons of the faces' cut bonds. The insulator was melted and quenched between the faces by the learned potential PET-MAD, with every mass set to 25 u, under restraints that keep the channel whole, its back bonds free of anions, the anions apart and the film unpolarised. Then r²SCAN relaxed it for up to about eight steps at one k-point, with the channel's inner planes held, and lined up the two sides by the potentials at their atoms. The insulator's edges are medians over 6 cells of the glass alone, which PET-MAD quenched and r²SCAN relaxed. They are from PBE0 with 1/ε∞ of exact exchange, in one snapshot of PET-MAD's zero-point and 300 K vibrations. The channel's edges are HSE06's at r²SCAN's lattice, with the valence edge raised as spin–orbit coupling raises r²SCAN's. The code is our DFT code, but for the channel's lattice and spin–orbit shift and the glass's ε∞, which are VASP's.", "check_against_measurements": {"summary": "This method failed its check, against internal photoemission from one group on 12 channels and photoemission from seven groups on silicon. Between channels, a change in the insulator's conduction edge over the channel's valence edge was 0.68 eV off (root mean square), where 0.5 was allowed and predicting no change gives 0.70. A change of insulator was 0.69 eV off for electrons, against 0.64, and 0.87 for holes, against 0.92. Without silica, both were about twice as far off as predicting no change. Against internal photoemission, the conduction edges of insulators other than silica lay 0.5 eV too low on silicon, on average, and 0.5 eV too high on germanium. Barriers for holes were 0.7 eV too high on average, and Al₂O₃'s and HfO₂'s on silicon 0.9 to 2.3 eV too high. Nine of the alloy channels weren't compared, SiGe among them. The channel's gap, which the barrier for electrons subtracts, is unchecked, as are the density, the permittivity and the bonds.", "properties": {}}, "caveats": ["The potential feels no long-range field, and it sets where the ions near the interface end up, and so the interface's dipole. Melting eight pairs again in r²SCAN moved their mean barriers by up to 0.7 eV, and the standard errors leave that out.", "A stack has a gap if r²SCAN gives it over 0.3 eV at its one k-point. The others are averaged in, and the mean is unsound if they are the majority.", "By our own rule, a cell is partly crystallised if its cations' strongest Bragg peak is over half a perfect crystal's. Glassy ones have 0.15 to 0.4 of it, and some lie between.", "The hybrid's gaps of these glasses can miss those of real films by about 2 eV either way. Silica's is 9.9 eV against a measured 8.9 (Afanas'ev and Stesmans, 2000)."], "against_photoemission": "This very pair wasn't compared. In the check's Sc₂O₃ on Si, the insulator's conduction edge over the channel's valence edge is 0.33 eV below one group's measured value, and the barrier for holes is 0.51 eV above what follows from that group's gap of the insulator. Nitrogen moves the valence edge, and this design may miss by another amount.", "this_stack": {"electron_barrier_ev": 1.653, "hole_barrier_ev": 2.521, "r2scan_gap_at_one_k_point_ev": 0.664}, "mean_of_all_stacks": {"electron_barrier_ev": 1.802, "hole_barrier_ev": 2.37, "percent_with_a_gap": 80.0}, "partly_crystallised": false, "strongest_bragg_peak_of_the_cations": 0.155, "mean_atom_of_the_channel_faces": {"bonds_to_insulator_anions": 1.938, "bonds_to_insulator_cations": 0.188, "bonds_along_the_face": 0.0, "share_with_under_four_bonds": 0.062}, "largest_force_left_ev_angstrom": 0.073, "quench_ps": 13.8, "structure_from_learned_potential": {"lattice_angstrom": [[10.88, 0.0, 0.0], [0.0, 10.88, 0.0], [0.0, 0.0, 31.03]], "sites_fractional": [["Si", 0.016, 0.9999, 0.4455], ["Si", 0.3178, 0.2694, 0.4378], ["Si", 0.0196, 0.5155, 0.4436], ["Si", 0.2043, 0.7142, 0.4316], ["Si", 0.5111, 0.0093, 0.4323], ["Si", 0.7081, 0.2257, 0.4377], ["Si", 0.5002, 0.5001, 0.4269], ["Si", 0.7172, 0.6922, 0.4466], ["Si", 0.1349, 0.3671, 0.4024], ["Si", 0.3855, 0.1243, 0.3872], ["Si", 0.1252, 0.8822, 0.3946], ["Si", 0.3684, 0.6305, 0.3916], ["Si", 0.6279, 0.37, 0.3886], ["Si", 0.8769, 0.1237, 0.4016], ["Si", 0.6365, 0.8626, 0.4001], ["Si", 0.8734, 0.615, 0.398], ["Si", 0.0003, 0.2512, 0.3552], ["Si", 0.2501, 0.0001, 0.3493], ["Si", 0.9955, 0.7483, 0.3529], ["Si", 0.2443, 0.4941, 0.3517], ["Si", 0.5028, 0.252, 0.3458], ["Si", 0.7558, 0.9957, 0.3544], ["Si", 0.5021, 0.7565, 0.3517], ["Si", 0.7546, 0.5003, 0.3496], ["Si", 0.125, 0.125, 0.3068], ["Si", 0.375, 0.375, 0.3068], ["Si", 0.125, 0.625, 0.3068], ["Si", 0.375, 0.875, 0.3068], ["Si", 0.625, 0.125, 0.3068], ["Si", 0.875, 0.375, 0.3068], ["Si", 0.625, 0.625, 0.3068], ["Si", 0.875, 0.875, 0.3068], ["Si", 0.0, 0.0, 0.263], ["Si", 0.25, 0.25, 0.263], ["Si", 0.0, 0.5, 0.263], ["Si", 0.25, 0.75, 0.263], ["Si", 0.5, 0.0, 0.263], ["Si", 0.75, 0.25, 0.263], ["Si", 0.5, 0.5, 0.263], ["Si", 0.75, 0.75, 0.263], ["Si", 0.125, 0.375, 0.2191], ["Si", 0.375, 0.125, 0.2191], ["Si", 0.125, 0.875, 0.2191], ["Si", 0.375, 0.625, 0.2191], ["Si", 0.625, 0.375, 0.2191], ["Si", 0.875, 0.125, 0.2191], ["Si", 0.625, 0.875, 0.2191], ["Si", 0.875, 0.625, 0.2191], ["Si", 0.0, 0.25, 0.1753], ["Si", 0.25, 0.0, 0.1753], ["Si", 0.0, 0.75, 0.1753], ["Si", 0.25, 0.5, 0.1753], ["Si", 0.5, 0.25, 0.1753], ["Si", 0.75, 0.0, 0.1753], ["Si", 0.5, 0.75, 0.1753], ["Si", 0.75, 0.5, 0.1753], ["Si", 0.125, 0.125, 0.1315], ["Si", 0.375, 0.375, 0.1315], ["Si", 0.125, 0.625, 0.1315], ["Si", 0.375, 0.875, 0.1315], ["Si", 0.625, 0.125, 0.1315], ["Si", 0.875, 0.375, 0.1315], ["Si", 0.625, 0.625, 0.1315], ["Si", 0.875, 0.875, 0.1315], ["Si", 0.0035, 0.9997, 0.0843], ["Si", 0.2451, 0.2525, 0.088], ["Si", 0.9974, 0.5028, 0.0868], ["Si", 0.2566, 0.7443, 0.0862], ["Si", 0.5005, 0.9986, 0.0897], ["Si", 0.7531, 0.248, 0.0856], ["Si", 0.4998, 0.5036, 0.0838], ["Si", 0.7505, 0.7482, 0.0871], ["Si", 0.1218, 0.3766, 0.043], ["Si", 0.3744, 0.1248, 0.0489], ["Si", 0.1372, 0.8719, 0.0429], ["Si", 0.3753, 0.6263, 0.035], ["Si", 0.6291, 0.3763, 0.0417], ["Si", 0.8791, 0.1246, 0.0371], ["Si", 0.6185, 0.8689, 0.0452], ["Si", 0.8791, 0.6341, 0.0412], ["Si", 0.9845, 0.277, 0.9922], ["Si", 0.2808, 0.9863, 0.0011], ["Si", 0.0262, 0.7417, 0.9967], ["Si", 0.218, 0.5192, 0.995], ["Si", 0.5076, 0.2305, 0.0034], ["Si", 0.7134, 0.0157, 0.0025], ["Si", 0.4807, 0.7846, 0.9933], ["Si", 0.7748, 0.4859, 0.9987], ["O", 0.3331, 0.2792, 0.8789], ["O", 0.598, 0.6674, 0.6622], ["Si", 0.3935, 0.3087, 0.635], ["N", 0.5826, 0.5647, 0.5652], ["O", 0.2591, 0.3015, 0.6095], ["O", 0.4177, 0.9376, 0.4647], ["Sc", 0.5211, 0.5218, 0.6865], ["Sc", 0.5, 0.8254, 0.6547], ["Sc", 0.8654, 0.4435, 0.6368], ["O", 0.9344, 0.2284, 0.8323], ["N", 0.0712, 0.1384, 0.6004], ["O", 0.7475, 0.0993, 0.6144], ["N", 0.1747, 0.8853, 0.6212], ["Sc", 0.8728, 0.7722, 0.9055], ["Si", 0.5596, 0.0856, 0.8237], ["O", 0.9957, 0.6416, 0.8987], ["O", 0.5255, 0.3074, 0.5261], ["Sc", 0.037, 0.0266, 0.9348], ["O", 0.6179, 0.1282, 0.999], ["Sc", 0.492, 0.8104, 0.7923], ["N", 0.155, 0.4918, 0.8612], ["N", 0.5299, 0.4509, 0.8801], ["Sc", 0.9875, 0.7342, 0.615], ["O", 0.4142, 0.1388, 0.82], ["N", 0.0334, 0.2395, 0.9397], ["Sc", 0.9606, 0.7713, 0.5102], ["N", 0.1141, 0.2816, 0.6789], ["O", 0.3541, 0.5626, 0.7119], ["Si", 0.6573, 0.1879, 0.6424], ["O", 0.0672, 0.665, 0.6773], ["Si", 0.2231, 0.9181, 0.6752], ["O", 0.7538, 0.6427, 0.8708], ["N", 0.392, 0.6272, 0.8192], ["O", 0.8895, 0.3958, 0.9782], ["O", 0.8291, 0.618, 0.6234], ["O", 0.3609, 0.2783, 0.6859], ["Sc", 0.6007, 0.5981, 0.9121], ["N", 0.179, 0.7518, 0.8531], ["Sc", 0.2573, 0.2432, 0.9405], ["N", 0.4423, 0.2522, 0.9551], ["Si", 0.4543, 0.0731, 0.5861], ["N", 0.7486, 0.4746, 0.8011], ["Sc", 0.6092, 0.3809, 0.5787], ["O", 0.7544, 0.3091, 0.4783], ["Sc", 0.1177, 0.5173, 0.5561], ["O", 0.3743, 0.3793, 0.8001], ["Si", 0.496, 0.1771, 0.5014], ["N", 0.5064, 0.2067, 0.6144], ["O", 0.4983, 0.9565, 0.6129], ["Si", 0.3349, 0.7192, 0.8592], ["Sc", 0.2468, 0.6494, 0.6679], ["O", 0.9381, 0.4515, 0.6953], ["N", 0.3845, 0.7102, 0.6102], ["N", 0.3946, 0.406, 0.451], ["O", 0.9296, 0.8962, 0.4663], ["O", 0.5965, 0.6488, 0.7726], ["Sc", 0.2933, 0.9788, 0.5074], ["O", 0.9464, 0.2351, 0.5228], ["O", 0.941, 0.8694, 0.5649], ["Sc", 0.5325, 0.4865, 0.8164], ["Sc", 0.76, 0.607, 0.5548], ["O", 0.7117, 0.5442, 0.9564], ["Sc", 0.2834, 0.5507, 0.7721], ["O", 0.7134, 0.2239, 0.9182], ["N", 0.5865, 0.0501, 0.8796], ["N", 0.9695, 0.592, 0.814], ["Sc", 0.5338, 0.2682, 0.899], ["O", 0.1691, 0.3663, 0.5234], ["Si", 0.1983, 0.0442, 0.6099], ["Si", 0.0408, 0.3648, 0.7179], ["Sc", 0.0059, 0.6203, 0.7387], ["O", 0.7928, 0.4193, 0.5516], ["Sc", 0.0525, 0.1179, 0.7822], ["Sc", 0.3304, 0.4776, 0.891], ["Si", 0.0786, 0.6279, 0.8535], ["O", 0.1743, 0.2429, 0.8178], ["N", 0.5873, 0.9735, 0.7882], ["N", 0.4536, 0.4509, 0.6261], ["Sc", 0.1199, 0.1923, 0.5291], ["O", 0.7798, 0.7035, 0.4956], ["O", 0.6449, 0.1562, 0.6921], ["Si", 0.0966, 0.8895, 0.8494], ["O", 0.8641, 0.0603, 0.8998], ["Sc", 0.4861, 0.9101, 0.9146], ["Si", 0.7128, 0.564, 0.757], ["Si", 0.3217, 0.255, 0.8257], ["Si", 0.2382, 0.1903, 0.6968], ["Sc", 0.8987, 0.0032, 0.6074], ["O", 0.6588, 0.4658, 0.7219], ["N", 0.1023, 0.641, 0.4636], ["O", 0.2436, 0.8199, 0.5384], ["O", 0.5607, 0.7588, 0.9469], ["Si", 0.7165, 0.0734, 0.9099], ["O", 0.0318, 0.3966, 0.6051], ["O", 0.136, 0.9911, 0.8854], ["N", 0.2532, 0.0675, 0.6623], ["O", 0.3273, 0.533, 0.5536], ["O", 0.9535, 0.8532, 0.8608], ["N", 0.1061, 0.9407, 0.7984], ["Si", 0.8633, 0.3505, 0.5104], ["O", 0.4226, 0.844, 0.8582], ["O", 0.8948, 0.433, 0.8735], ["Sc", 0.3528, 0.3878, 0.5148], ["O", 0.9658, 0.6265, 0.5533], ["O", 0.6023, 0.5923, 0.4523], ["Si", 0.112, 0.28, 0.6238], ["N", 0.3883, 0.9016, 0.9733], ["O", 0.1622, 0.7029, 0.7603], ["O", 0.6404, 0.214, 0.8171], ["N", 0.338, 0.1916, 0.4884], ["O", 0.2002, 0.0711, 0.9669], ["O", 0.1606, 0.6559, 0.5998], ["O", 0.8169, 0.6545, 0.7332], ["O", 0.3708, 0.6533, 0.905], ["O", 0.9773, 0.2933, 0.7574], ["Si", 0.8364, 0.5427, 0.8408], ["O", 0.3365, 0.8616, 0.7681], ["Si", 0.2538, 0.7746, 0.5878], ["Sc", 0.8882, 0.2549, 0.8951], ["O", 0.651, 0.8804, 0.694], ["O", 0.2025, 0.1487, 0.7436], ["Sc", 0.0449, 0.3858, 0.8196], ["O", 0.8861, 0.8621, 0.6484], ["N", 0.3006, 0.0679, 0.5701], ["O", 0.9457, 0.4554, 0.4855], ["O", 0.135, 0.9047, 0.7164], ["O", 0.8434, 0.0943, 0.7603], ["O", 0.7051, 0.9714, 0.9498], ["Sc", 0.6883, 0.0215, 0.7347], ["Sc", 0.7993, 0.2519, 0.7875], ["N", 0.1019, 0.6155, 0.9778], ["N", 0.2357, 0.4329, 0.9483], ["N", 0.5877, 0.135, 0.4581], ["O", 0.7145, 0.3308, 0.6333], ["Sc", 0.762, 0.7461, 0.6777], ["O", 0.3312, 0.8178, 0.6835], ["O", 0.9719, 0.8402, 0.9582], ["Si", 0.4393, 0.5747, 0.5879], ["Si", 0.1897, 0.8546, 0.764], ["Sc", 0.0542, 0.4836, 0.928], ["O", 0.117, 0.0487, 0.483], ["O", 0.1228, 0.4631, 0.7474], ["O", 0.5159, 0.0696, 0.5375]]}, "structure_after_r2scan": {"lattice_angstrom": [[10.88, 0.0, 0.0], [0.0, 10.88, 0.0], [0.0, 0.0, 31.03]], "sites_fractional": [["Si", 0.0118, 0.0039, 0.4462], ["Si", 0.3149, 0.2724, 0.4379], ["Si", 0.0167, 0.5161, 0.4448], ["Si", 0.1999, 0.7151, 0.432], ["Si", 0.5098, 0.0107, 0.4334], ["Si", 0.7051, 0.2292, 0.439], ["Si", 0.4974, 0.5028, 0.4272], ["Si", 0.7138, 0.6929, 0.4464], ["Si", 0.1335, 0.3686, 0.4032], ["Si", 0.3846, 0.1252, 0.3882], ["Si", 0.1234, 0.8867, 0.3957], ["Si", 0.3648, 0.6321, 0.3913], ["Si", 0.6253, 0.3718, 0.3894], ["Si", 0.8736, 0.1268, 0.4024], ["Si", 0.6349, 0.8633, 0.4011], ["Si", 0.8709, 0.6144, 0.3987], ["Si", 0.9995, 0.2518, 0.3553], ["Si", 0.2504, 0.0006, 0.3494], ["Si", 0.9958, 0.7476, 0.3536], ["Si", 0.2437, 0.4934, 0.3514], ["Si", 0.5026, 0.2515, 0.3461], ["Si", 0.7548, 0.9958, 0.3547], ["Si", 0.5014, 0.7571, 0.3518], ["Si", 0.7534, 0.4993, 0.3496], ["Si", 0.125, 0.125, 0.3068], ["Si", 0.375, 0.375, 0.3068], ["Si", 0.125, 0.625, 0.3068], ["Si", 0.375, 0.875, 0.3068], ["Si", 0.625, 0.125, 0.3068], ["Si", 0.875, 0.375, 0.3068], ["Si", 0.625, 0.625, 0.3068], ["Si", 0.875, 0.875, 0.3068], ["Si", 0.0, 0.0, 0.263], ["Si", 0.25, 0.25, 0.263], ["Si", 0.0, 0.5, 0.263], ["Si", 0.25, 0.75, 0.263], ["Si", 0.5, 0.0, 0.263], ["Si", 0.75, 0.25, 0.263], ["Si", 0.5, 0.5, 0.263], ["Si", 0.75, 0.75, 0.263], ["Si", 0.125, 0.375, 0.2191], ["Si", 0.375, 0.125, 0.2191], ["Si", 0.125, 0.875, 0.2191], ["Si", 0.375, 0.625, 0.2191], ["Si", 0.625, 0.375, 0.2191], ["Si", 0.875, 0.125, 0.2191], ["Si", 0.625, 0.875, 0.2191], ["Si", 0.875, 0.625, 0.2191], ["Si", 0.0, 0.25, 0.1753], ["Si", 0.25, 0.0, 0.1753], ["Si", 0.0, 0.75, 0.1753], ["Si", 0.25, 0.5, 0.1753], ["Si", 0.5, 0.25, 0.1753], ["Si", 0.75, 0.0, 0.1753], ["Si", 0.5, 0.75, 0.1753], ["Si", 0.75, 0.5, 0.1753], ["Si", 0.125, 0.125, 0.1315], ["Si", 0.375, 0.375, 0.1315], ["Si", 0.125, 0.625, 0.1315], ["Si", 0.375, 0.875, 0.1315], ["Si", 0.625, 0.125, 0.1315], ["Si", 0.875, 0.375, 0.1315], ["Si", 0.625, 0.625, 0.1315], ["Si", 0.875, 0.875, 0.1315], ["Si", 0.0023, 0.0003, 0.0848], ["Si", 0.2439, 0.2537, 0.0886], ["Si", 0.9966, 0.5037, 0.0872], ["Si", 0.2553, 0.7457, 0.0866], ["Si", 0.4994, 0.9999, 0.0899], ["Si", 0.7511, 0.2491, 0.0859], ["Si", 0.4987, 0.5047, 0.0846], ["Si", 0.7496, 0.749, 0.0879], ["Si", 0.121, 0.3778, 0.0433], ["Si", 0.3724, 0.1272, 0.0494], ["Si", 0.1356, 0.8738, 0.0436], ["Si", 0.3739, 0.6272, 0.0358], ["Si", 0.6262, 0.3778, 0.0424], ["Si", 0.8771, 0.1246, 0.0376], ["Si", 0.6178, 0.869, 0.046], ["Si", 0.8773, 0.6358, 0.0422], ["Si", 0.9804, 0.2795, 0.9936], ["Si", 0.2779, 0.9895, 0.0023], ["Si", 0.0227, 0.7436, 0.9981], ["Si", 0.2149, 0.5215, 0.9961], ["Si", 0.5054, 0.2328, 0.004], ["Si", 0.7095, 0.0174, 0.0035], ["Si", 0.4784, 0.7874, 0.9951], ["Si", 0.7717, 0.4885, 0.0008], ["O", 0.3285, 0.284, 0.8803], ["O", 0.5904, 0.6706, 0.6637], ["Si", 0.3862, 0.3139, 0.6355], ["N", 0.5779, 0.569, 0.5669], ["O", 0.251, 0.3073, 0.6108], ["O", 0.4163, 0.941, 0.4665], ["Sc", 0.514, 0.5242, 0.6875], ["Sc", 0.4935, 0.8304, 0.6556], ["Sc", 0.8582, 0.4475, 0.6365], ["O", 0.9309, 0.2327, 0.8331], ["N", 0.0642, 0.1427, 0.6021], ["O", 0.7391, 0.1038, 0.6156], ["N", 0.1704, 0.8897, 0.6224], ["Sc", 0.8696, 0.7743, 0.9069], ["Si", 0.5551, 0.0909, 0.8253], ["O", 0.9923, 0.6449, 0.9006], ["O", 0.5198, 0.3106, 0.5271], ["Sc", 0.0323, 0.0298, 0.9365], ["O", 0.6157, 0.131, 1.0], ["Sc", 0.4865, 0.8163, 0.7936], ["N", 0.1511, 0.4969, 0.8621], ["N", 0.5266, 0.4562, 0.8811], ["Sc", 0.9805, 0.7392, 0.6148], ["O", 0.4099, 0.1443, 0.8221], ["N", 0.0283, 0.244, 0.9413], ["Sc", 0.955, 0.7729, 0.5096], ["N", 0.1078, 0.2864, 0.6802], ["O", 0.3483, 0.5692, 0.7131], ["Si", 0.6478, 0.192, 0.6431], ["O", 0.0619, 0.6714, 0.6789], ["Si", 0.2172, 0.9231, 0.6764], ["O", 0.7499, 0.6465, 0.8729], ["N", 0.3854, 0.6328, 0.8206], ["O", 0.8853, 0.3983, 0.9803], ["O", 0.8227, 0.6227, 0.624], ["O", 0.3549, 0.284, 0.6865], ["Sc", 0.5984, 0.6017, 0.9138], ["N", 0.1743, 0.7575, 0.8552], ["Sc", 0.2538, 0.2461, 0.9414], ["N", 0.4393, 0.2528, 0.9555], ["Si", 0.4451, 0.0784, 0.5866], ["N", 0.7439, 0.4805, 0.8027], ["Sc", 0.6034, 0.3842, 0.5792], ["O", 0.7505, 0.3114, 0.4802], ["Sc", 0.1136, 0.5219, 0.5567], ["O", 0.3686, 0.3853, 0.8023], ["Si", 0.4907, 0.1811, 0.5017], ["N", 0.4981, 0.2108, 0.6153], ["O", 0.4884, 0.962, 0.6138], ["Si", 0.3302, 0.7246, 0.861], ["Sc", 0.2411, 0.6549, 0.6693], ["O", 0.9301, 0.4553, 0.6954], ["N", 0.378, 0.7133, 0.6119], ["N", 0.393, 0.4079, 0.4517], ["O", 0.9249, 0.9021, 0.468], ["O", 0.5935, 0.6573, 0.7753], ["Sc", 0.2903, 0.9839, 0.5077], ["O", 0.9423, 0.239, 0.5255], ["O", 0.9349, 0.8705, 0.5655], ["Sc", 0.5274, 0.4926, 0.8177], ["Sc", 0.7547, 0.6109, 0.5551], ["O", 0.7074, 0.5473, 0.9587], ["Sc", 0.277, 0.5569, 0.7735], ["O", 0.709, 0.227, 0.9197], ["N", 0.583, 0.0529, 0.8807], ["N", 0.9649, 0.5977, 0.8158], ["Sc", 0.5301, 0.2717, 0.8994], ["O", 0.1659, 0.3707, 0.5247], ["Si", 0.1914, 0.049, 0.6113], ["Si", 0.0334, 0.3704, 0.7184], ["Sc", 0.9998, 0.6268, 0.7399], ["O", 0.7889, 0.4233, 0.5532], ["Sc", 0.0511, 0.1258, 0.7843], ["Sc", 0.3254, 0.4821, 0.8919], ["Si", 0.0743, 0.6333, 0.8551], ["O", 0.1696, 0.2482, 0.8196], ["N", 0.5816, 0.9793, 0.7895], ["N", 0.4467, 0.4554, 0.6268], ["Sc", 0.1171, 0.1969, 0.5298], ["O", 0.7752, 0.7051, 0.4959], ["O", 0.6342, 0.1607, 0.6929], ["Si", 0.0918, 0.8948, 0.8508], ["O", 0.8606, 0.0642, 0.9017], ["Sc", 0.4844, 0.9138, 0.9169], ["Si", 0.7068, 0.5701, 0.7588], ["Si", 0.3171, 0.2603, 0.8271], ["Si", 0.2329, 0.1963, 0.6979], ["Sc", 0.8902, 0.0064, 0.6067], ["O", 0.6486, 0.4716, 0.7248], ["N", 0.0974, 0.6437, 0.4648], ["O", 0.2392, 0.8257, 0.5397], ["O", 0.5569, 0.762, 0.9485], ["Si", 0.7128, 0.0769, 0.9108], ["O", 0.0259, 0.4024, 0.6064], ["O", 0.13, 0.9974, 0.8867], ["N", 0.2458, 0.0724, 0.6637], ["O", 0.3224, 0.537, 0.5548], ["O", 0.9496, 0.8564, 0.8623], ["N", 0.1008, 0.9468, 0.7998], ["Si", 0.8597, 0.3536, 0.5119], ["O", 0.4199, 0.8481, 0.8603], ["O", 0.8894, 0.4371, 0.8751], ["Sc", 0.3487, 0.3932, 0.515], ["O", 0.9617, 0.6301, 0.5543], ["O", 0.5984, 0.5939, 0.4534], ["Si", 0.1043, 0.2843, 0.6248], ["N", 0.387, 0.905, 0.9756], ["O", 0.1557, 0.7087, 0.7623], ["O", 0.6358, 0.22, 0.8201], ["N", 0.3332, 0.196, 0.4889], ["O", 0.1963, 0.0733, 0.9681], ["O", 0.1545, 0.6606, 0.6009], ["O", 0.8109, 0.6584, 0.734], ["O", 0.364, 0.6575, 0.9066], ["O", 0.9717, 0.298, 0.7583], ["Si", 0.832, 0.5474, 0.8423], ["O", 0.3303, 0.868, 0.7698], ["Si", 0.2487, 0.7789, 0.5888], ["Sc", 0.8837, 0.2578, 0.896], ["O", 0.6433, 0.8831, 0.6954], ["O", 0.1999, 0.1571, 0.7452], ["Sc", 0.0394, 0.3916, 0.8205], ["O", 0.878, 0.8672, 0.6483], ["N", 0.2917, 0.0746, 0.5711], ["O", 0.9432, 0.4579, 0.4873], ["O", 0.1291, 0.9099, 0.7177], ["O", 0.8323, 0.1011, 0.761], ["O", 0.6998, 0.9743, 0.9506], ["Sc", 0.6803, 0.0261, 0.7352], ["Sc", 0.793, 0.2569, 0.7885], ["N", 0.0978, 0.6167, 0.9795], ["N", 0.2328, 0.4356, 0.9494], ["N", 0.5853, 0.1374, 0.4595], ["O", 0.7058, 0.3352, 0.6347], ["Sc", 0.755, 0.7497, 0.678], ["O", 0.326, 0.8238, 0.685], ["O", 0.9673, 0.8416, 0.9599], ["Si", 0.4339, 0.5794, 0.5889], ["Si", 0.184, 0.8605, 0.7652], ["Sc", 0.0506, 0.4861, 0.9297], ["O", 0.1129, 0.0524, 0.4839], ["O", 0.1145, 0.4693, 0.7484], ["O", 0.5074, 0.074, 0.5382]]}, "definitions": "The barrier for holes is the channel's valence edge less the insulator's, and that for electrons is the insulator's conduction edge less the channel's. By our own rule, the glass's valence edge passes over one filled level for every 20 anions, which in oxides usually puts it 0.2 to 0.7 eV under the highest, and with nitrogen can put it further. Its conduction edge passes over up to as many empty levels that are spread over fewer than ten atoms.", "run_times": ["r²SCAN and HSE06 on the channel's crystal in our DFT code (8 atoms): 26 s on 16 vCPUs (Intel Xeon).", "melt, quench and vibrations of the glass with PET-MAD, 6 runs (112 atoms): 1,580 to 2,376 s each on 4 vCPUs (AMD EPYC, Intel Xeon).", "r²SCAN relaxation of the glass in our DFT code, 6 runs (112 atoms): 109 to 357 s each on 16 vCPUs (AMD EPYC, Intel Xeon).", "levels of the glass in our DFT code, once with HSE06 and twice with dielectric-dependent PBE0, 6 runs (112 atoms): 243 to 431 s each on 16 vCPUs (AMD EPYC, Intel Xeon).", "melt and quench of the insulator on the channel with PET-MAD, 10 runs (231 atoms): 549 to 1,728 s each on 16 vCPUs (AMD EPYC, Intel Xeon).", "r²SCAN relaxation of the stack in our DFT code, 10 runs (231 atoms): 118 to 275 s each on 16 vCPUs (AMD EPYC, Intel Xeon)."]}